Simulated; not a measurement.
{"formula": "NaIn2AcBr6", "space_group": "R3", "property": "band gap", "method": {"name": "HSE06, without phonons or spin–orbit coupling, but for the values that name the coupling", "program": "dft"}, "notes": ["HSE06's band edges were sought on its k-mesh, at points where the ground state's bands lie at or near their edges, and where its own levels pointed to a narrower gap. So a place that symmetry doesn't fix is usually taken from those bands, and is only rough.", "The change that spin–orbit coupling makes to the gap is from HSE06 made self-consistent with it.", "Coordinates of k are in the reciprocal axes of the conventional cell."], "structure": {"cell": {"a": 8.098, "c": 19.286}, "sites": [["Na", "3a", 0, 0, 0], ["In", "3a", 0, 0, 0.2195], ["In", "3a", 0, 0, 0.7251], ["Ac", "3a", 0, 0, 0.5038], ["Br", "9b", 0.0284, 0.6155, 0.7648], ["Br", "9b", 0.0227, 0.4047, 0.2707]], "relaxed_in": "r²SCAN+rVV10", "starting_structure": "a calculated one from the Alexandria database"}, "values": {"band_gap_eV": 4.15, "gap_type": "indirect", "valence_top_at": "near k = (0, 0, 1)", "conduction_bottom_at": "zone-boundary point k = (0, 0.5, 1)", "least_direct_gap_eV": 4.21, "least_direct_gap_at": "near k = (0.04, 0.04, 1.39)", "band_gap_with_spin_orbit_eV": 4.11, "least_direct_gap_with_spin_orbit_eV": 4.17}, "ground_state": {"method": "r²SCAN+rVV10", "program": "dft", "energy_above_hull_meV_per_atom": 94, "band_gap_eV": 3.63, "band_gap_with_spin_orbit_eV": 3.6, "magnetic_order": "none"}, "notes_on_the_results": {"on_the_method": {"known_error": "In our tests on ten ionic halides to which it gave 4 to 6 eV, HSE06 was 1.1 to 2.6 eV narrower than the measured band gap."}}, "run_times": {"this_property": ["HSE06 single point with band energies, 2 runs (10 atoms, 16 k-points): 39 s (bands at 5 k-points) and 51 s (bands at 3 k-points) on 16 vCPUs (Intel Xeon).", "HSE06+SOC single point with band energies (10 atoms, 16 k-points, bands at 3 k-points): 8.3 min on 32 vCPUs (Intel Xeon).", "Together these used 4.8 vCPU-hours."]}}